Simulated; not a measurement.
{"reaction": "[TeO(C₂H₄NO₂)(OH)₄]⁻ ⇌ [TeO₂(C₂H₄NO₂)(OH)₃]²⁻ + H⁺", "what": "Loss of a proton from Te(VI) with 1 × glycinate, at a net charge of −1", "ligand": {"name": "glycinate", "as_a_neutral_molecule": "C₂H₅NO₂", "SMILES_without_its_movable_protons,_and_with_its_donors_numbered": "[NH2:1]CC([O-:2])=[O:3]"}, "about": "An equilibrium in water at 25 °C and infinite dilution, of the sort that decides what wet etches, cleans and polishes dissolve and keep in solution. A complex here has one central atom, and is given in its lowest form found, with whatever number of bound waters that has. Ions and ligands are crossed to fill series, so many of these species would really precipitate, polymerise or react further, or form too slowly to be seen, and none of that is considered.", "series": ["Loss of a proton from M(VI) with 1 × glycinate, at a net charge of −1", "Loss of a proton from Te(VI) with 1 × L, at a net charge of −1", "Loss of a proton from Te(VI) with n × glycinate, at a net charge of −1", "Loss of a proton from Te(VI) with 1 × glycinate, at a net charge of q"], "method": {"solvent": "There are two models of the water, both inside a continuum. The fuller one gives each solute 12 explicit outer waters, beyond any that are bound to its centre. The other has no outer waters. The continuum has no hydrogen bonds, and hydrates small or highly charged ions too weakly, so without outer waters a reaction that neutralises charge is often too favourable by many powers of ten.", "structures": "The learned potential OrbMol-v2, with a cheap continuum and corrections from DFT, searched the number of bound waters, the donors, the protons' places, the shape and the conformation. The lowest forms were then relaxed in B3LYP-D4 by PySCF, in C-PCM water with SMD's radii, with def2-SVP on H to F, def2-TZVP on heavier atoms (less the main groups' f functions), and diffuse functions on N, chalcogens and halogens. They were ranked by their free energy in ωB97M-V, the main method, less 8 kJ/mol for each bound water, which is our estimate of its gain from outer waters. The lowest was given outer waters, as were any close second and any likely form with one or two more bound waters, which may last only among outer ones. The lowest of those was then taken, by that method and the potential's vibrations, or by DFT's own where those were in doubt. It's used in every method. The model with no outer waters uses the form from which that cluster was begun, which needn't be its own lowest. Except under its clusters, a species is described below as it is with no outer waters.", "outer_waters": "The learned potential searched about 250 arrangements of the outer waters on that form, and B3LYP-D4 relaxed the whole of the likeliest cluster in which the solute keeps its protons and ligands. Its vibrations are from one-sided differences of DFT's forces, less the potential's estimate of their anharmonic error. A solute X has the chemical potential of X(H₂O)₁₂, less that of (H₂O)₁₂ at a twelfth of the liquid's concentration. One minimum so stands for the liquid's many arrangements. Bound waters may come off as it relaxes, which leaves more than 12 outer ones, and those further ones are subtracted at water's own chemical potential. The solute's conformation isn't searched again among the waters, so it may keep an inner hydrogen bond that they would really open. A free ligand, or an ion with only water's ligands, usually has the mean of two or three independent searches. Any CCSD(T) value with outer waters is ωB97M-V's, plus what CCSD(T) changes in the reaction without them, in which each proton is for this counted as H₃O⁺ less H₂O. There is none if a species has another form among the waters.", "free_energies": "All methods share the terms for nuclear motion: a rigid rotor with B3LYP-D4's unscaled harmonic vibrations, from differences of its forces, with Grimme's free-rotor entropy for modes under about 100 cm⁻¹. Small imaginary wavenumbers, which waters' nearly free turns often give, count as real. The terms include the spin's multiplicity and the symmetry number, which for a complex and its clusters is that of its donors on the nearest ideal polyhedron, halved if it's chiral and its ligand isn't. A linear complex has the whole molecule's, if that is larger. Other forms, conformers and orbital degeneracy aren't counted. Solutes are at 1 mol/L, and water is the pure liquid.", "energies": "Final energies are single points by PySCF, in the def2-TZVPD basis with density fitting, in SMD's continuum of water at 25 °C, with SMD18's radii for Br and I and at least 2 Å for each metal. Elements past Kr have def2's scalar-relativistic core potentials, and there is no other relativity, no spin–orbit coupling and no counterpoise correction. The second continuum is C-PCM, with 1.2 times the van der Waals radii (1.32 Å for H, and at least 2.4 Å for metals) and no surface tensions. The values in a vacuum are on the same structures. There most ions with two or more negative charges don't bind their last electrons, which only the basis holds in. CCSD(T) is a composite estimate of its basis limit in a vacuum, with ωB97M-V's solvation energy added: Hartree–Fock in quadruple zeta, MP2's correlation extrapolated from triple and quadruple zeta (both by PySCF), and Psi4's DLPNO-CCSD(T) less its local MP2 in triple zeta, with its normal cut-offs, but for a tight one on pairs and looser ones on triples. The bases are jun-cc-pV(n+d)Z for H, B to F and Al to Cl, cc-pwCVnZ for the d block, and aug-cc-pwCVnZ less its highest diffuse shell for the heavier p block, with core potentials from Cu on. The d block's outer cores and the heavier p block's d shells are correlated, and other cores are frozen. On 14 small reactions of ours, the local approximation was 0.014 eV (0.6% of their mean size) from canonical CCSD(T) on average, and at most 0.04 eV (3%), and bound every complex a little too weakly.", "water": "With outer waters, a water molecule's chemical potential is the step from (H₂O)₁₂ to (H₂O)₁₃, by the means of about 16 searches of each. Without them, it's that of one molecule in the continuum, at 55.34 mol/L.", "protons": "With outer waters, the proton's chemical potential is calculated, as the step from (H₂O)₁₂ to H⁺(H₂O)₁₂. Without them it isn't calculated: its hydration free energy is −1112.5 kJ/mol, which Tissandier and colleagues derived from measurements (as given by Kelly, Cramer and Truhlar, J. Phys. Chem. B 111, 408).", "properties": "Charges, spins and Wiberg's bond orders are of ωB97M-V's orbitals in SMD, in intrinsic atomic orbitals that are built on the free atoms' Hartree–Fock orbitals. The frontier levels are that calculation's too, where the lowest empty one is often a diffuse state, and the dipole is about the centre of mass.", "tests": "Of 464 species that were searched again with twice the starts, 13 came out over 14 kJ/mol lower with outer waters, which is 2.5 powers of ten in a constant, and 13 as much higher. The largest fall was 25 kJ/mol. Of 925 searches of outer waters on ions that had several, 1 ended over 25 kJ/mol above their middle one, or the lower of two. Such a stray is left out, but wouldn't be noticed in a complex with a ligand, which nearly always has only one. In 189 reactions with no outer waters, ωB97M-V/def2-QZVPPD was 2.9 kJ/mol from the main method on average (4.2% of their free energies' mean size). In 189 reactions with no outer waters, ωB97M-V by Psi4 was 0.9 kJ/mol from the main method on average (1.3% of their free energies' mean size).", "runs": "The runs below include those on rival forms, whose warnings needn't apply to the forms that are used."}, "results": [{"model": "with 12 outer waters", "equation": "[TeO(C₂H₄NO₂)(OH)₄]⁻ ⇌ [TeO₂(C₂H₄NO₂)(OH)₃]²⁻ + H⁺", "known_error": "Against 183 pKa values of complexes and oxoacids that were measured, or follow from measured constants, ωB97M-V's values with 12 outer waters were 1.6 powers of ten off on average (26% of their mean size), with a mean error of −0.3. The other methods' average misses were: PBE0-D3(BJ) 2.2, r²SCAN-D4 2.6, CCSD(T) 2.1 (on 81). Between like-charged cases that differ only in the ion or the ligand, the 1548 changes were off by 55% of their measured mean size, and 90% of the 1221 of a power of ten or more had the right sign. Within one oxidation state, the 563 changes were off by 80% of their measured mean size, and 85% of the 362 of a power of ten or more had the right sign. The check of ωB97M-V, whose marks were 2 powers of ten, 50% and 85%, was missed. For the 29 with this case's charges, the mean error was +0.0, with a standard deviation of 1.6. For the 2 with this ion, the mean error was −0.5. Too few have this ligand to give an error for those.", "scatter": "Independent searches of one solute's outer waters scatter by about 6 kJ/mol, which here is a standard deviation of about 1.4 in the value.", "pKa": {"ωB97M-V": 8.5, "PBE0-D3(BJ)": 7.9, "r²SCAN-D4": 7.0, "CCSD(T)": 8.9}, "agreement": "The 4 methods agree in sign, and span 1.9, or 22% of ωB97M-V's value. They share the structures and the model of the water, whose errors aren't in that spread."}, {"model": "with no outer waters", "equation": "[TeO(C₂H₄NO₂)(OH)₄]⁻ ⇌ [TeO₂(C₂H₄NO₂)(OH)₃]²⁻ + H⁺", "known_error": "Against 184 pKa values of complexes and oxoacids that were measured, or follow from measured constants, ωB97M-V's values with no outer waters were 3.7 powers of ten off on average (61% of their mean size), with a mean error of −1.6. The other methods' average misses were: PBE0-D3(BJ) 3.7, r²SCAN-D4 3.6, LC-ωPBE-D3(BJ) 3.8, CCSD(T) 4.3 (on 98). Between like-charged cases that differ only in the ion or the ligand, the 1583 changes were off by 91% of their measured mean size, and 87% of the 1256 of a power of ten or more had the right sign. Within one oxidation state, the 564 changes were off by 118% of their measured mean size, and 85% of the 363 of a power of ten or more had the right sign. The check of ωB97M-V, whose marks were 2 powers of ten, 50% and 85%, was missed. For the 29 with this case's charges, the mean error was +2.8, with a standard deviation of 2.9. For the 2 with this ion, the mean error was +1.6. Too few have this ligand to give an error for those.", "pKa": {"ωB97M-V": 11.4, "PBE0-D3(BJ)": 14.4, "r²SCAN-D4": 13.2, "LC-ωPBE-D3(BJ)": 14.4, "CCSD(T)": 13.5}, "agreement": "The 5 methods agree in sign, and span 3.0, or 26% of ωB97M-V's value. They share the structures and the model of the water, whose errors aren't in that spread.", "in_another_continuum": {"ωB97M-V in C-PCM": 14.9}}], "free_energy's_parts_kJ_per_mol": {"ωB97M-V energy in a vacuum": 1770.3, "ωB97M-V SMD solvation": -544.3, "the protons' cited hydration": -1112.5, "B3LYP-D4 nuclear motion, with spin and symmetry": -48.4, "total with no outer waters": 65.0, "ωB97M-V change to the model with outer waters": -16.6, "total with 12 outer waters": 48.4}, "species": [{"species": "[TeO(C₂H₄NO₂)(OH)₄]⁻", "spin": "singlet", "coordination_number": 6, "shape": "octahedral", "opposite_each_other": ["O and OH", "OH and OH", "OH and amine N of C₂H₄NO₂"], "bonds_to_the_centre": [{"donor": "amine N of C₂H₄NO₂", "B3LYP-D4_lengths_Å": [2.269], "ωB97M-V_bond_orders": [0.38]}, {"donor": "O", "B3LYP-D4_lengths_Å": [1.858], "ωB97M-V_bond_orders": [0.92]}, {"donor": "OH", "B3LYP-D4_lengths_Å": [1.955, 1.978, 1.997, 2.001], "ωB97M-V_bond_orders": [0.64, 0.59, 0.56, 0.56]}], "ωB97M-V_charges_e": {"Te": 2.74, "C₂H₄NO₂": -0.55, "OH, on average": -0.51, "O": -1.14}, "most_positive_proton": {"on": "O", "ωB97M-V_charge_e": 0.409, "B3LYP-D4_bond_length_Å": 0.974}, "ωB97M-V_levels_eV": {"highest filled": -9.999, "lowest empty": -0.192}, "ωB97M-V_dipole_D": 12.47, "ωB97M-V_SMD_solvation_energy_kJ_per_mol": -341.4, "CCSD_T1_diagnostic": 0.0162, "B3LYP-D4_zero_point_energy_kJ_per_mol": 334.3, "symmetry_number": 1, "searched": {"relaxations by the learned potential": 352, "constitutions ranked by DFT": 42, "forms that DFT began to relax": 13}, "other_forms": [{"form": "[TeO₂(C₂H₄NO₂)(OH)₂]⁻", "spin": "singlet", "shape": "octahedral", "donors": {"amine N of C₂H₄NO₂": 1, "carboxyl O of C₂H₄NO₂": 1, "OH": 2, "O": 2}, "free_energy_above_it_with_no_outer_waters_kJ_per_mol": {"ωB97M-V": 7.4, "PBE0-D3(BJ)": 8.3, "r²SCAN-D4": 10.0, "LC-ωPBE-D3(BJ)": 7.8}}], "B3LYP-D4_harmonic_wavenumbers_cm⁻¹": "45 69 121 144 164 194 213 216 234 240 257 265 269 279 291 312 319 392 518 521 540 556 585 599 628 726 748 763 908 975 988 992 1017 1063 1166 1194 1286 1310 1359 1403 1452 1549 1602 3022 3073 3149 3441 3512 3736 3737 3739", "B3LYP-D4_atoms_Å": "Te 0.000 0.000 0.000; N 0.625 -0.200 2.172; C 2.020 0.077 2.572; C 2.386 1.566 2.567; O 3.567 1.837 2.876; O 1.484 2.410 2.286; H 0.392 -1.176 2.386; H -0.026 0.383 2.713; H 2.699 -0.473 1.907; H 2.171 -0.304 3.595; O 1.869 0.540 -0.453; O -0.276 1.895 0.397; O -0.691 0.464 -1.795; O -1.838 -0.224 0.758; O 0.289 -1.815 -0.272; H 2.379 -0.267 -0.645; H 0.368 2.155 1.127; H -0.756 -0.355 -2.317; H -2.085 -1.161 0.669", "its_clusters_with_outer_waters": [{"hydrogen_bonds_given_to_the_outer_waters": 4, "hydrogen_bonds_taken_from_them": 8, "ωB97M-V_charge_on_them_e": -0.3, "B3LYP-D4_bonds_to_the_centre_Å": {"amine N of C₂H₄NO₂": [2.223], "O": [1.889], "OH": [1.957, 1.97, 1.974, 1.988]}, "ωB97M-V_chemical_potential_less_that_with_no_outer_waters_kJ_per_mol": -12.1}], "the_first_cluster's_B3LYP-D4_atoms_Å": "Te 0.000 0.000 0.000; N 1.298 -0.017 1.805; C 2.353 0.994 2.042; C 1.870 2.313 2.644; O 2.736 2.993 3.254; O 0.667 2.657 2.482; H 1.793 -0.939 1.744; H 0.669 -0.080 2.613; H 2.862 1.209 1.091; H 3.094 0.545 2.718; O 1.692 0.034 -1.015; O 0.134 1.952 -0.027; O -1.079 0.179 -1.638; O -1.571 0.252 1.193; O -0.104 -1.882 0.111; H 1.880 -0.835 -1.472; H 0.214 2.285 0.912; H -1.581 -0.657 -1.777; H -2.203 -0.516 1.121; O 2.438 -2.213 -2.301; H 1.852 -2.427 -3.043; H 2.256 -2.905 -1.621; O 1.951 5.438 4.218; H 2.757 5.820 4.595; H 2.231 4.556 3.867; O -2.243 -2.401 -1.435; H -1.403 -2.434 -0.906; H -2.199 -3.131 -2.070; O 2.973 -2.262 1.976; H 2.695 -2.444 2.904; H 2.591 -2.964 1.409; O -1.288 1.064 3.801; H -0.584 1.716 3.618; H -1.508 0.759 2.890; O -1.137 -2.948 2.324; H -0.879 -3.882 2.345; H -0.685 -2.557 1.523; O -0.417 -1.491 4.560; H -0.711 -2.000 3.768; H -0.684 -0.560 4.380; O 2.014 2.079 -2.857; H 1.873 1.368 -2.191; H 1.452 2.806 -2.549; O 1.787 -3.696 -0.090; H 1.049 -3.024 -0.009; H 1.358 -4.564 -0.107; O 5.328 2.203 3.670; H 4.383 2.440 3.500; H 5.354 1.238 3.586; O -3.358 -1.816 1.096; H -3.209 -2.111 0.173; H -2.756 -2.388 1.620; O 2.193 -2.265 4.612; H 1.253 -1.945 4.629; H 2.197 -3.065 5.158"}, {"species": "[TeO₂(C₂H₄NO₂)(OH)₃]²⁻", "spin": "singlet", "coordination_number": 6, "shape": "octahedral", "opposite_each_other": ["O and OH", "O and amine N of C₂H₄NO₂", "OH and OH"], "bonds_to_the_centre": [{"donor": "amine N of C₂H₄NO₂", "B3LYP-D4_lengths_Å": [2.36], "ωB97M-V_bond_orders": [0.3]}, {"donor": "O", "B3LYP-D4_lengths_Å": [1.864, 1.874], "ωB97M-V_bond_orders": [0.9, 0.87]}, {"donor": "OH", "B3LYP-D4_lengths_Å": [2.0, 2.026, 2.03], "ωB97M-V_bond_orders": [0.57, 0.52, 0.51]}], "ωB97M-V_charges_e": {"Te": 2.71, "C₂H₄NO₂": -0.65, "OH, on average": -0.56, "O, on average": -1.2}, "most_positive_proton": {"on": "O", "ωB97M-V_charge_e": 0.396, "B3LYP-D4_bond_length_Å": 0.972}, "ωB97M-V_levels_eV": {"highest filled": -9.696, "lowest empty": 0.136}, "ωB97M-V_dipole_D": 9.81, "ωB97M-V_SMD_solvation_energy_kJ_per_mol": -885.7, "CCSD_T1_diagnostic": 0.0172, "B3LYP-D4_zero_point_energy_kJ_per_mol": 303.6, "symmetry_number": 1, "searched": {"relaxations by the learned potential": 176, "constitutions ranked by DFT": 15, "forms that DFT began to relax": 9}, "other_forms": [{"form": "[TeO₃(C₂H₄NO₂)(OH)]²⁻", "spin": "singlet", "shape": "trigonal bipyramidal", "donors": {"amine N of C₂H₄NO₂": 1, "O": 3, "OH": 1}, "free_energy_above_it_with_no_outer_waters_kJ_per_mol": {"ωB97M-V": 1.2, "PBE0-D3(BJ)": -2.2, "r²SCAN-D4": 7.8, "LC-ωPBE-D3(BJ)": -0.1}}], "B3LYP-D4_harmonic_wavenumbers_cm⁻¹": "48 66 122 149 164 190 201 218 225 246 253 274 281 284 296 314 362 480 497 518 536 586 612 698 708 721 734 904 943 956 970 1079 1131 1175 1244 1296 1360 1408 1456 1556 1591 3052 3136 3210 3464 3542 3750 3755", "B3LYP-D4_atoms_Å": "Te 0.000 0.000 0.000; N -0.037 -1.859 -1.454; C -0.821 -3.052 -1.111; C -2.331 -2.869 -1.294; O -3.054 -3.821 -0.912; O -2.746 -1.806 -1.841; H -0.298 -1.514 -2.383; H 0.958 -2.095 -1.493; H -0.513 -3.895 -1.753; H -0.610 -3.338 -0.072; O 1.177 0.677 -1.509; O -1.573 0.506 -1.128; O -1.367 -1.012 1.101; O -0.074 1.604 0.947; O 1.454 -0.894 0.774; H -2.030 -0.324 -1.439; H 0.622 1.181 -2.128; H -0.876 -1.615 1.685", "its_clusters_with_outer_waters": [{"hydrogen_bonds_given_to_the_outer_waters": 3, "hydrogen_bonds_taken_from_them": 9, "ωB97M-V_charge_on_them_e": -0.63, "B3LYP-D4_bonds_to_the_centre_Å": {"amine N of C₂H₄NO₂": [2.319], "O": [1.883, 1.89], "OH": [1.977, 1.985, 2.022]}, "ωB97M-V_chemical_potential_less_that_with_no_outer_waters_kJ_per_mol": -35.7}], "the_first_cluster's_B3LYP-D4_atoms_Å": "Te 0.000 0.000 0.000; N 0.208 -1.986 -1.180; C -0.275 -3.240 -0.584; C -1.794 -3.315 -0.467; O -2.252 -4.230 0.272; O -2.490 -2.508 -1.141; H -0.205 -1.826 -2.110; H 1.221 -2.044 -1.319; H 0.040 -4.087 -1.219; H 0.185 -3.379 0.400; O 0.705 0.744 -1.742; O -1.752 0.100 -0.928; O -0.932 -1.040 1.400; O -0.301 1.691 0.773; O 1.731 -0.401 0.644; H -2.095 -0.819 -1.065; H 1.689 0.780 -1.693; H -0.299 -1.635 1.895; O -2.533 2.060 2.189; H -1.699 1.850 1.679; H -2.256 2.098 3.115; O -4.842 -4.558 1.043; H -4.871 -4.271 1.968; H -3.898 -4.429 0.766; O 2.335 0.404 3.129; H 1.969 1.318 3.120; H 2.094 0.063 2.222; O -1.109 -4.927 2.646; H -1.476 -4.726 1.748; H -0.626 -5.760 2.537; O -0.591 3.870 -0.720; H 0.208 4.398 -0.573; H -0.434 3.021 -0.215; O 1.079 2.853 2.714; H 1.665 3.501 2.296; H 0.599 2.410 1.957; O -5.240 -2.447 -0.819; H -4.266 -2.441 -0.972; H -5.334 -3.147 -0.140; O 0.603 -2.759 2.776; H 0.742 -2.362 3.666; H 0.021 -3.546 2.880; O -2.756 4.569 0.936; H -2.004 4.435 0.317; H -2.763 3.733 1.453; O -0.294 -0.607 -3.911; H 0.106 -0.042 -3.207; H 0.450 -0.866 -4.474; O 1.155 -1.177 4.973; H 1.853 -1.484 5.571; H 1.609 -0.559 4.337; O 3.474 0.536 -1.113; H 2.919 0.175 -0.360; H 3.826 1.377 -0.787"}], "run_times": ["a search by a learned potential (OrbMol-v2, with a cheap continuum), with single points and forces by B3LYP-D4 in C-PCM water in PySCF, 3 runs (21 to 22 atoms): 453 to 736 s each on 8 vCPUs (AMD EPYC).", "relaxation of the likeliest forms by B3LYP-D4 in C-PCM water, in PySCF, 3 runs (18 to 19 atoms): 438 to 793 s each on 8 vCPUs (AMD EPYC).", "a search by a learned potential (OrbMol-v2, with a cheap continuum), with single points by B3LYP-D4 in C-PCM water in PySCF (3 atoms): 18 s on 8 vCPUs (AMD EPYC).", "relaxation of the likeliest forms by B3LYP-D4 in C-PCM water, in PySCF (3 atoms): 17 s on 4 vCPUs (AMD EPYC).", "vibrations by B3LYP-D4 in C-PCM water, in PySCF (3 atoms): 5 s on 4 vCPUs (AMD EPYC).", "def2-TZVPD single points in PySCF, in four functionals in SMD water, and in ωB97M-V also in C-PCM and a vacuum, 11 runs (3 to 19 atoms): 11 to 761 s each on 4 vCPUs (AMD EPYC, Intel Xeon).", "vibrations by B3LYP-D4 in C-PCM water, in PySCF, 4 runs (15 to 19 atoms): 187 to 349 s each on 16 vCPUs (AMD EPYC).", "a search of outer waters by a learned potential (OrbMol-v2, with a cheap continuum), 2 runs (54 to 55 atoms): 892 to 1,003 s each on 32 vCPUs (AMD EPYC).", "relaxation with outer waters by B3LYP-D4 in C-PCM water, in PySCF, 2 runs (54 to 55 atoms): 1,109 to 1,330 s each on 16 vCPUs (AMD EPYC).", "vibrations with outer waters by B3LYP-D4 in C-PCM water, in PySCF, 5 runs (54 to 55 atoms): 1,656 to 3,184 s each on 32 vCPUs (AMD EPYC, Intel Xeon).", "def2-TZVPD single points in PySCF, in three functionals in SMD water, 2 runs (54 to 55 atoms): 761 to 825 s each on 32 vCPUs (AMD EPYC)."]}